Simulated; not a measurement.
{"formula": "Fe2RhPd", "space_group": "P4/mmm", "property": "orbital make-up of the electronic states", "method": {"name": "r²SCAN, with Löwdin's projections of the states", "program": "our DFT code", "known_error": "In our tests on 61 crystals, our DFT code and VASP agreed within 0.05 eV on a centre and 1 point on a share nine times in ten, but another choice of orbitals often changes a share by 10 to 60% of itself, and typically moves a centre by 0.1 eV, or by 0.3 for an early metal's d and 0.7 for a metal's p."}, "notes": ["Our DFT code projects the states on free atoms' orbitals, made orthogonal by Löwdin's method, and our own script averages over energy, so counts and shares are approximate.", "A shell's centre is the mean energy of the middle 80% of its filled states, over all its element's atoms, and its marks are the means around their 10% and 90% points. Its count includes its share of the bonds, so a formally empty shell has one too.", "Energies are from the Fermi level, and states are counted down to −12 eV. A shell may have gaps between its marks, so its centre is a mean and needn't be a level. Weight in a distant band can pull a mark far out, and the centre too.", "Densities of states are of both spins, and are converged to about 5%, except beside narrow peaks and in dips. Those at the Fermi level are averaged over about 0.1 eV, so beside a steep edge they take in its tail.", "The rest of the states lies in shells that aren't named, such as most elements' outer s, or in no orbital, as between the atoms. Most metals' empty p shells aren't projected on, so their neighbours' counts and shares take in part of that weight.", "The remaining notes are on the crystal's structure and ground state.", "r²SCAN puts the magnetic metals Cr, Fe and Co too low in energy beside many of their compounds, so one that has been made can seem unstable, most of all where that element is among its competing phases.", "r²SCAN can give a metal moments that are too large, or that the real one lacks, and can choose the wrong order."], "caution": "The crystal's structure or ground state is in some doubt; see the notes after the results.", "structure": {"cell": {"a": 2.829, "c": 6.84}, "sites": [["Fe", "2g", 0, 0, 0.2402], ["Rh", "1c", 0.5, 0.5, 0], ["Pd", "1d", 0.5, 0.5, 0.5]], "relaxed_in": "r²SCAN", "starting_structure": "a calculated one from the Alexandria database"}, "values": {"filled_shells": {"Fe 3d": {"electrons_per_atom": 6.4, "centre_eV": -3.68, "lower_mark_eV": -5.5, "upper_mark_eV": -1.1}, "Rh 4d": {"electrons_per_atom": 8.4, "centre_eV": -2.98, "lower_mark_eV": -5.3, "upper_mark_eV": -1.1}, "Pd 4d": {"electrons_per_atom": 9.3, "centre_eV": -3.58, "lower_mark_eV": -5.5, "upper_mark_eV": -1.8}}, "states_at_the_fermi_level_per_eV_per_atom": 0.52, "mean_states_per_eV_per_atom_in_ranges_from_the_fermi_level": {"−1.5 to 0 eV": 0.77, "−0.3 to 0 eV": 0.57, "0 to 0.3 eV": 0.85, "0 to 1.5 eV": 1.02}, "shares_at_the_fermi_level_percent": {"Fe 3d": 65, "Rh 4d": 11, "Pd 4d": 6, "the rest": 18}, "states_at_the_fermi_level_per_eV_per_atom_of_its_element": {"Fe 3d": 0.68, "Rh 4d": 0.23, "Pd 4d": 0.13}}, "ground_state": {"method": "r²SCAN", "program": "our DFT code", "energy_above_hull_meV_per_atom": 63, "magnetic_order": "ferromagnetic", "kind_of_order_is_decided_in_this_method": false}, "notes_on_the_results": {"notes": ["Within 1.5 eV of the Fermi level the density of states, per eV and atom and averaged over about 0.1 eV, is highest (1.26) at −1.25 eV. Within 1.5 eV of the Fermi level it is lowest (0.52) at −0.05 eV.", "The remaining notes are on the crystal's structure and ground state.", "The magnetic order is undecided, since the lowest states are too close to rank with confidence.", "The ground state leaves out spin–orbit coupling, which is strong on Rh, and can change or remove the moments, and with them the order and any gap."]}, "run_times": {"this_property": ["Our DFT code, r²SCAN single point with density of states (4 atoms, 845 k-points, 5,290-point k-mesh for the density of states, spin-polarised): 69 s on 4 vCPUs (AMD EPYC)."]}}